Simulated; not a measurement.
{"subject": "a clean grain boundary", "material": "Cu (fcc)", "boundary": "Σ11 (441)/(-2-25)[1-10] asymmetric tilt boundary", "method": "Plane-wave PAW DFT in our DFT code, at 0 K, without vibrations or spin–orbit coupling. The cell is a periodic bicrystal of 75 atoms, with two equivalent boundaries about 12 Å apart. r²SCAN relaxed its atoms (to 0.01 eV/Å, from a shaken start in place of the program's test for saddles) and its third vector, with the other two held at r²SCAN's bulk lattice. The boundary's energy is the bicrystal's excess over the perfect crystal, on the same k-points in the plane. The work of separation is the energy to part one boundary into two faces in the same repeat, so it has no plastic work and no larger reconstruction. The faces are as the cut leaves them, and may keep part of the boundary. r²SCAN relaxed the faces on a coarser mesh, and their energy is on the bicrystal's. The values in PBEsol and RPBE are single points on r²SCAN's structures, scaled evenly to each method's own bulk volume. The bicrystal's mesh has 96 k-points, a Gaussian smearing of 0.15 eV is extrapolated to none, and the smooth cutoff's middle is 450 eV in r²SCAN, 450 eV in PBEsol and 450 eV in RPBE. The search for lower electronic states was on for these energies.", "search": "Potentials only proposed the structures. 8,699 trials, many with annealing, varied the grains' slide and the boundary's number of atoms, in repeats of up to 2 coincidence cells. Most ran on the learned potential NEP89, and the learned potential PET-MAD ranked the best. The first two searches, which were independent, ended on the same energy. r²SCAN relaxed 5 candidates, and this is the lowest that ended soundly, or the simplest within 0.003 J/m² plus 0.7% of it. The cut is the weakest that the potential found among 73 flat and wavy ones, with the two weakest compared in r²SCAN.", "lab_check": "This sort missed its lab check, of clean boundaries in metals. The median of three of our higher-energy boundaries stood for a polycrystal. The energies were measured hot, and ours are at 0 K. Works of separation are unchecked.", "our_tests": "These are of samples from all our crystals. Of 62 boundaries searched again, about three times as long and from other seeds, 4 fell by 3 to 5% in energy and no other by over 1%. In 30, grains 1.7 times as thick changed the energy by 1.3% on average (at most 6.5%), and the excess volume by 0.03 Å (10% of its mean). Relaxing 13 again, with no symmetry and the program's own tolerances and test for saddles, left 12 within 0.5%, while one grain of the other transformed. On six, VASP's r²SCAN was within 3% of our DFT code's in the work of separation, and in the energy within 4%, or 0.003 J/m² for a twin of 0.02.", "doubts": ["Some of these results are doubtful; see the notes after them."], "geometry": {"disorientation_deg": 50.5, "lower_grain's_directions": {"x": "[1-10]", "y": "[11-8]"}, "r²SCAN_lattice_constants_A": [3.576, 3.576, 3.576], "in_series": ["the misorientation of the (113) twin, on other planes through [1-10], at 54.7° (the plane's inclination to (113))"]}, "boundary_energy_J_m2": {"r²SCAN": 0.736, "PBEsol": 0.758, "RPBE": 0.598}, "work_of_separation_J_m2": {"r²SCAN": 3.01, "PBEsol": 3.17, "RPBE": 2.12}, "agreement": "The methods agree on the sign of the boundary's energy, and span 22% of r²SCAN's value. The methods agree on the sign of the work of separation, and span 35% of r²SCAN's value.", "r²SCAN_form": {"about": "A bond joins atoms within 3.05 Å. An atom is disturbed if its nearest shells, of twelve or more atoms, lie, as a root mean square, over a tenth of the shortest bond from their places in either grain. A hole's radius is the distance from its middle to the nearest nucleus. Counts are for one boundary.", "excess_volume_A3_per_A2": 0.14, "repeat_in_coincidence_cells": 1, "repeat's_area_A2": 36.7, "the_boundary's_plane_is": "no mirror or glide plane", "disturbed_atoms_per_nm2": 47.7, "net_bonds_missing_per_nm2": 10.9, "bonds_cut_in_separation_per_nm2": 62.6, "shortest_distances_A": {"bicrystal": {"Cu–Cu": 2.35}, "bulk": {"Cu–Cu": 2.53}}, "roomiest_hole's_radius_A": {"bicrystal": 1.91, "bulk": 1.79}}, "r²SCAN_sites": {"about": "The 12 most disturbed of the boundary's unlike sites, and then the bulk's.", "columns": ["element", "height_over_the_boundary_A", "in_each_repeat", "bonds", "shortest_bond_A", "mean_bond_A", "voronoi_volume_A3", "bader_charge_e"], "rows": [["Cu", -0.37, 1, 11, 2.37, 2.48, 11.2, -0.04], ["Cu", 0.41, 1, 12, 2.46, 2.55, 11.7, -0.01], ["Cu", -1.77, 1, 11, 2.4, 2.5, 11.6, -0.02], ["Cu", -0.8, 1, 11, 2.38, 2.5, 11.5, -0.01], ["Cu", 1.66, 1, 12, 2.42, 2.51, 11.0, -0.02], ["Cu", -2.84, 1, 10, 2.35, 2.45, 11.2, -0.06], ["Cu", -1.74, 1, 12, 2.5, 2.56, 11.9, 0.01], ["Cu", 0.33, 1, 11, 2.47, 2.55, 12.3, 0.02], ["Cu", 1.52, 1, 12, 2.46, 2.58, 12.0, 0.02], ["Cu", -0.78, 1, 11, 2.35, 2.62, 12.9, 0.04], ["Cu", 1.57, 1, 11, 2.38, 2.51, 11.6, 0.0], ["Cu", 3.68, 1, 11, 2.42, 2.47, 11.1, -0.03], ["Cu", "bulk", null, 12, 2.53, 2.53, 11.4, 0.0]]}, "r²SCAN_other_forms": [{"repeat_in_coincidence_cells": 1, "boundary_energy_J_m2": 0.745, "excess_volume_A3_per_A2": 0.13}], "r²SCAN_structure": {"about": "The relaxed bicrystal, in Cartesian Å. One boundary lies at z = 11.81, and the other at about 1.", "cell": [[2.528, 0.0, 0.0], [0.0, 14.524, 0.0], [1.074, 5.408, 23.622]], "atoms": ["Cu 0.69 7.56 0.44", "Cu 0.74 1.41 0.44", "Cu 1.96 11.70 0.52", "Cu 0.70 3.75 1.21", "Cu 2.06 14.13 1.63", "Cu 1.92 9.37 1.64", "Cu 1.94 5.81 1.84", "Cu 1.95 2.04 2.59", "Cu 0.65 11.24 2.61", "Cu 0.65 7.69 3.00", "Cu 0.65 4.17 3.54", "Cu 1.89 13.00 3.68", "Cu 1.91 9.61 4.11", "Cu 0.65 15.05 4.16", "Cu 1.91 6.13 4.48", "Cu 1.90 2.56 5.03", "Cu 0.63 11.49 5.17", "Cu 0.64 8.03 5.58", "Cu 0.64 4.58 6.00", "Cu 1.90 13.51 6.03", "Cu 0.63 15.54 6.62", "Cu 1.89 9.94 6.65", "Cu 1.89 6.49 7.08", "Cu 1.90 3.04 7.48", "Cu 0.62 11.96 7.62", "Cu 0.62 8.39 8.17", "Cu 1.88 14.00 8.50", "Cu 0.62 4.92 8.55", "Cu 0.64 16.05 8.97", "Cu 1.88 10.35 9.11", "Cu 1.87 6.84 9.65", "Cu 1.88 3.29 10.04", "Cu 0.58 12.48 10.07", "Cu 0.58 8.71 10.82", "Cu 0.61 5.15 11.01", "Cu 3.00 14.92 11.03", "Cu 1.83 10.77 11.44", "Cu 0.57 2.83 12.14", "Cu 1.79 13.11 12.21", "Cu 1.84 6.97 12.22", "Cu 1.79 15.44 13.19", "Cu 1.81 9.16 13.33", "Cu 3.07 5.07 13.38", "Cu 3.07 11.28 13.47", "Cu 1.81 17.67 14.33", "Cu 3.06 13.58 14.34", "Cu 3.08 7.33 14.44", "Cu 3.06 15.80 15.40", "Cu 1.80 11.70 15.49", "Cu 1.81 5.41 15.50", "Cu 3.07 9.60 15.65", "Cu 1.80 13.92 16.50", "Cu 3.07 18.02 16.51", "Cu 1.81 7.69 16.61", "Cu 3.06 11.98 17.55", "Cu 1.80 16.12 17.59", "Cu 3.07 5.73 17.63", "Cu 1.80 9.97 18.14", "Cu 3.06 14.20 18.65", "Cu 1.80 18.33 18.69", "Cu 3.07 7.95 18.72", "Cu 1.80 12.24 19.67", "Cu 3.06 16.44 19.77", "Cu 1.81 6.01 19.78", "Cu 3.06 10.33 20.62", "Cu 1.79 14.52 20.77", "Cu 1.80 8.24 20.78", "Cu 3.07 18.66 20.88", "Cu 3.05 12.61 21.83", "Cu 3.07 6.35 21.93", "Cu 1.79 16.78 21.95", "Cu 3.06 8.65 22.81", "Cu 3.06 14.86 22.89", "Cu 1.80 10.78 22.95", "Cu 1.81 19.02 23.09"]}, "notes_on_the_results": {"doubts": ["Few or none of the search's random starts led straight to this form, so a lower one may well exist.", "A lower candidate was set aside, since its grains had distorted to their middles or its relaxation hadn't ended.", "With all its atoms free, the cleaved cell's thin grains or its second boundary changed, and r²SCAN's work of separation was 2.79 J/m². So the half of it around that boundary was held, which can leave the work a few per cent high.", "On the final mesh the cleaved cell has a force of 0.7 eV/Å left, counting its held atoms.", "The grains are distorted even in their middles (an atom's neighbours lie up to 0.31 Å from their places), so the two boundaries interact. ", "Its other forms may differ from it only in their grains' thickness."]}, "run_times": ["search for the boundary's low forms, on the learned potential NEP89 (in LAMMPS) and the learned potential PET-MAD, 6 runs: 833 to 1,144 s each on 16 vCPUs (AMD EPYC, Intel Xeon).", "r²SCAN relaxation of the bulk, in our DFT code (1 atoms): 13 s on 16 vCPUs (AMD EPYC).", "r²SCAN relaxation of one form of the boundary, with single points of it and of the perfect crystal, in our DFT code, 5 runs (75 to 80 atoms): 327 to 542 s each on 16 vCPUs (AMD EPYC).", "r²SCAN single points of the bicrystal and the perfect crystal, in our DFT code, 2 runs (75 to 80 atoms): 1,187 to 1,928 s each on 16 vCPUs (AMD EPYC).", "search for the weakest cut, on the learned potential PET-MAD, 2 runs (75 atoms): 105 to 119 s each on 16 vCPUs (AMD EPYC).", "r²SCAN relaxation and single point of the cleaved cell, in our DFT code, 4 runs (75 atoms): 948 to 1,157 s each on 16 vCPUs (AMD EPYC).", "PBEsol relaxation of the bulk, in our DFT code (1 atoms): 12 s on 16 vCPUs (AMD EPYC).", "PBEsol single points of the bicrystal and the perfect crystal, in our DFT code (75 atoms): 827 s on 16 vCPUs (AMD EPYC).", "PBEsol single point of the cleaved cell, in our DFT code (75 atoms): 795 s on 16 vCPUs (AMD EPYC).", "RPBE relaxation of the bulk, in our DFT code (1 atoms): 13 s on 16 vCPUs (AMD EPYC).", "RPBE single points of the bicrystal and the perfect crystal, in our DFT code (75 atoms): 857 s on 16 vCPUs (AMD EPYC).", "RPBE single point of the cleaved cell, in our DFT code (75 atoms): 840 s on 16 vCPUs (AMD EPYC)."]}